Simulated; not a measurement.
{"reaction": "TaF4(NEtMe) → TaF3(NEtMe) + F", "what": "Loss of F from (ethylmethylamido)tetrafluorotantalum as a radical, in the gas", "ligands": {"NEtMe": "ethylmethylamido"}, "about": "Each species is calculated as one uncharged molecule in vacuum, in its lowest form found, whatever its form in a real solid, liquid or vapour. Molecules are chosen to fill series, and some have never been made.", "series": ["Loss of F from TaF4Z as a radical, in the gas"], "method": {"program": "The DFT code, in Gaussian basis sets, with all electrons and scalar relativity (X2C).", "structures": "Shapes, conformers and spins were searched with the learned potential OrbMol-v2. The lowest few of each spin were then relaxed in PBE0-D3(BJ), which also gave the harmonic vibrations. That used x2c-TZVPPall on C and H, and the energies' basis on other atoms.", "energies": "Single points on those structures, each with a search for lower electronic states, in x2c-TZVPPall (quadruple zeta from K on) with added diffuse functions, and with no counterpoise correction. Open shells are unrestricted, and so is a singlet where that lowers it. Each species has the spin that is lowest in ωB97M-V, which is the main method. ωB97M(2) is a double hybrid. Its second-order term can fail badly for a partly filled d shell, above all in the first row.", "CCSD(T)": "On restricted Hartree–Fock orbitals, in x2c-TZVPPall, plus MP2's change on going to x2c-QZVPPall with added diffuse functions. Hf to Hg instead have cc-pwCVTZ-PP and cc-pwCVQZ-PP, with core potentials. The valence is correlated, with any shells just under it, and the rest is frozen. It isn't extrapolated to a complete basis.", "thermal_terms": "An ideal gas at 1 bar, of rigid rotors with PBE0-D3(BJ)'s unscaled harmonic vibrations. The entropy of modes under about 100 cm⁻¹ is damped by Grimme's formula. Only one conformer counts, so entropies and free energies of floppy molecules are rough. All the methods share these terms, and the spin–orbit shift.", "charges_and_bond_orders": "Intrinsic charges and spin populations come from the DFT code's own form of intrinsic atomic orbitals, and bond orders are Wiberg–Mayer indices in similar orbitals.", "spin_orbit_coupling": "Its shift is that of self-consistent two-component PBE0, in a triple-zeta basis with spin–orbit core potentials on heavy atoms. A light degenerate radical has its first-order lowering instead, and a free F, Cl or Br atom has its hydride's shift plus that lowering (an atom's from the DFT code's built-in PBE atom)."}, "check_against_measurements": "On 30 measured transition metals' bond enthalpies (nearly all to F, Cl or methyl, and none of them to Zr or Hf), ωB97M-V is off by a mean of 18 kJ/mol (4.8%), and passes the marks that were set beforehand. Its changes between like molecules are 23% off, and 47 of the 49 clear ones have the right sign. The other methods' mean errors are PBE0-D3(BJ) 3.7%, r²SCAN-D4 6.2%, ωB97M(2) 5.3%, CCSD(T) 3.8% on 25. CCSD(T)'s leaves out 1 case with a free Cu atom or opposed spins, withheld by a rule made after this check showed that such values can be far off.", "check_of_the_search": "Of 139 random reactions that were searched again, with 2.5 times the effort and other random starts, 0 of 263 species and 2 of 32 saddles came out over 4 kJ/mol lower. The largest fall in a barrier was 41 kJ/mol (13%). The reaction enthalpies moved by a mean of 0.1 kJ/mol (0.04%). That leaves out 1 whose repeat hadn't ended.", "products_less_reactants": {"enthalpy_at_298_K_kJ_per_mol": {"ωB97M-V": 582.1, "PBE0-D3(BJ)": 569.3, "r²SCAN-D4": 589.8, "ωB97M(2)": 585.2, "CCSD(T)": 592.6}, "agreement": "The 5 values agree on its sign. They span 23 kJ/mol, or 4% of ωB97M-V's.", "its_parts_kJ_per_mol": {"ωB97M-V electronic energy": 590.4, "spin–orbit shift": -2.6, "PBE0-D3(BJ) zero-point energy": -8.7, "heating to 298 K": 3.0}, "PBE0-D3(BJ)_entropy_at_298_K_J_per_mol_K": 135, "ωB97M-V_Gibbs_energy_at_1_bar_kJ_per_mol": {"298 K": 542, "500 K": 514, "700 K": 485}, "D3(BJ)_dispersion's_part_of_PBE0's_value_kJ_per_mol": 3.4}, "the_broken_bond_in_PBE0-D3(BJ)": {"ligand": "F", "distances_Å": {"Ta–F": 1.888}, "bond_order": 0.77, "relaxed_force_constant_N_per_m": 398, "ligand's_intrinsic_charge_e": -0.5, "ligand's_Bader_charge_e": -0.69, "electronic_energy_to_part_the_unrelaxed_fragments_kJ_per_mol": 667, "their_relaxation_afterwards_kJ_per_mol": {"the rest": -89, "the ligand": 0}}, "ceilings_on_the_rate": {"method": "A rough ceiling, as no path was searched: the equilibrium constant, times the rate at which the two products would rejoin if every collision of hard spheres 5 Å across did so, and at most kT/h. A barrier to rejoining, a change of spin or the need to line up makes the real rate lower, perhaps by powers of ten. It's the forward rate alone, in the high-pressure limit, so a small molecule at a reactor's pressure can be far slower, and a surface far faster. The rates aren't checked against measurements, and an error of 10 kJ/mol changes one 8-fold at 300 °C. The methods share their entropies, whose error can be tenfold too, and isn't in the spread.", "200 °C": {"log10_of_the_rate_per_s": {"ωB97M-V": -47.2, "PBE0-D3(BJ)": -45.8, "r²SCAN-D4": -48.0, "ωB97M(2)": -47.5, "CCSD(T)": -48.3}, "spread_across_methods_in_powers_of_ten": 2.6, "in_ωB97M-V": {"set_by": "the products' parting", "ΔH_kJ_per_mol": 582, "log10_of_the_prefactor_of_exp(−ΔH/RT)_per_s": 17.1}}, "300 °C": {"log10_of_the_rate_per_s": {"ωB97M-V": -36.0, "PBE0-D3(BJ)": -34.8, "r²SCAN-D4": -36.7, "ωB97M(2)": -36.2, "CCSD(T)": -36.9}, "spread_across_methods_in_powers_of_ten": 2.1, "in_ωB97M-V": {"set_by": "the products' parting", "ΔH_kJ_per_mol": 582, "log10_of_the_prefactor_of_exp(−ΔH/RT)_per_s": 17.1}}, "400 °C": {"log10_of_the_rate_per_s": {"ωB97M-V": -28.1, "PBE0-D3(BJ)": -27.1, "r²SCAN-D4": -28.7, "ωB97M(2)": -28.3, "CCSD(T)": -28.9}, "spread_across_methods_in_powers_of_ten": 1.8, "in_ωB97M-V": {"set_by": "the products' parting", "ΔH_kJ_per_mol": 582, "log10_of_the_prefactor_of_exp(−ΔH/RT)_per_s": 17.1}}}, "species": [{"species": "TaF4(NEtMe)", "name": "(ethylmethylamido)tetrafluorotantalum", "formula": "C3H8F4NTa", "spin": "singlet", "starts_relaxed": {"by the learned potential": 32, "by DFT, until clearly higher": 2}, "in_PBE0-D3(BJ)": {"bonds_to_the_centre": [{"ligand": "F", "count": 2, "distances_Å": {"Ta–F": 1.888}, "bond_order": 0.77, "relaxed_force_constant_N_per_m": 398, "ligand's_intrinsic_charge_e": -0.5}, {"ligand": "F", "count": 2, "distances_Å": {"Ta–F": 1.869}, "bond_order": 0.8, "relaxed_force_constant_N_per_m": 420, "ligand's_intrinsic_charge_e": -0.48}, {"ligand": "NEtMe", "count": 1, "distances_Å": {"Ta–N": 1.919}, "bond_order": 1.15, "relaxed_force_constant_N_per_m": 395, "ligand's_intrinsic_charge_e": -0.13}], "angles_degrees": {"F–Ta–F": [86, 87, 88, 89, 135, 167], "F–Ta–N": [96, 112, 113]}, "centre's_charge_e": {"intrinsic": 2.08, "Bader": 3.1}, "dipole_moment_D": 4.36, "highest_filled_level_eV": -7.91, "orbital_gap_eV": 6.07, "zero_point_energy_kJ_per_mol": 313.8, "entropy_at_298_K_J_per_mol_K": 469, "strongest_harmonic_infrared_bands_[cm⁻¹,km/mol]": [[635, 237], [669, 184], [695, 102], [1027, 82], [3031, 66]], "atoms_Å": "Ta 0.000 0.000 0.000; F -0.659 -1.754 0.234; F 1.530 -0.504 0.948; F -1.714 0.586 0.460; F 0.619 1.772 0.185; C -0.097 -2.191 -3.226; C -0.688 -0.886 -2.730; N 0.236 -0.112 -1.901; C 1.322 0.532 -2.617; H 0.177 -2.829 -2.385; H 0.787 -2.026 -3.842; H -0.831 -2.724 -3.834; H -0.996 -0.252 -3.569; H -1.591 -1.093 -2.150; H 1.909 1.154 -1.941; H 0.919 1.176 -3.405; H 1.990 -0.203 -3.071"}}, {"species": "TaF3(NEtMe)", "name": "(ethylmethylamido)trifluorotantalum", "formula": "C3H8F3NTa", "spin": "doublet", "⟨S²⟩_in_ωB97M-V": 0.752, "starts_relaxed": {"by the learned potential": 24, "by DFT, until clearly higher": 3}, "in_PBE0-D3(BJ)": {"bonds_to_the_centre": [{"ligand": "F", "count": 2, "distances_Å": {"Ta–F": 1.884}, "bond_order": 0.78, "relaxed_force_constant_N_per_m": 414, "ligand's_intrinsic_charge_e": -0.51}, {"ligand": "F", "count": 1, "distances_Å": {"Ta–F": 1.872}, "bond_order": 0.84, "relaxed_force_constant_N_per_m": 441, "ligand's_intrinsic_charge_e": -0.47}, {"ligand": "NEtMe", "count": 1, "distances_Å": {"Ta–N": 1.926}, "bond_order": 1.1, "relaxed_force_constant_N_per_m": 424, "ligand's_intrinsic_charge_e": -0.17}], "angles_degrees": {"F–Ta–F": [98, 138], "F–Ta–N": [99, 131]}, "centre's_charge_e": {"intrinsic": 1.67, "Bader": 2.55}, "centre's_intrinsic_spin_population": 0.95, "dipole_moment_D": 3.96, "highest_filled_level_eV": -5.37, "orbital_gap_eV": 3.79, "zero_point_energy_kJ_per_mol": 305.2, "entropy_at_298_K_J_per_mol_K": 445, "strongest_harmonic_infrared_bands_[cm⁻¹,km/mol]": [[641, 241], [669, 128], [1305, 81], [2995, 58], [3036, 51]], "atoms_Å": "Ta 0.000 0.000 0.000; F -1.853 0.055 0.338; F 1.551 0.931 0.530; F -0.055 0.604 -1.771; C 0.876 -3.144 -1.210; C 0.769 -3.056 0.296; N 0.404 -1.734 0.735; C 0.277 -1.553 2.167; H 1.152 -4.156 -1.510; H 1.637 -2.460 -1.592; H -0.074 -2.897 -1.689; H 1.725 -3.338 0.757; H 0.022 -3.775 0.661; H 1.221 -1.735 2.691; H -0.513 -2.180 2.592; H -0.005 -0.507 2.403"}}, {"species": "F", "name": "fluorine atom", "formula": "F", "smiles": "[F]", "spin": "doublet", "⟨S²⟩_in_ωB97M-V": 0.752}], "run_times": ["search over shapes, conformers and spins, with the learned potential OrbMol-v2, 2 runs (16 to 17 atoms): 85 to 123 s each on 4 vCPUs (AMD EPYC).", "PBE0-D3(BJ) relaxations and vibrations, in the DFT code, 2 runs (16 to 17 atoms): 632 to 978 s each on 8 vCPUs (AMD EPYC).", "single points in four functionals, with PBE0's charges and bond orders, in the DFT code, 2 runs (16 to 17 atoms): 235 to 385 s each on 8 vCPUs (AMD EPYC).", "PBE0-D3(BJ) relaxations and vibrations, in the DFT code (1 atoms): 4 s on 4 vCPUs (AMD EPYC).", "single points in four functionals, with PBE0's charges and bond orders, in the DFT code (1 atoms): 3 s on 4 vCPUs (AMD EPYC).", "PBE0 single points without and with spin–orbit coupling, in the DFT code, 2 runs (16 to 17 atoms): 24 to 102 s each on 8 vCPUs (AMD EPYC).", "CCSD(T) in a triple-zeta basis, and MP2 in a quadruple-zeta one, in the DFT code (17 atoms): 575 s on 32 vCPUs (AMD EPYC).", "CCSD(T) in a triple-zeta basis, and MP2 in a quadruple-zeta one, in the DFT code (16 atoms): 50 s on one H200.", "PBE0 single points without and with spin–orbit coupling, in the DFT code (2 atoms): 3 s on 4 vCPUs (AMD EPYC).", "CCSD(T) in a triple-zeta basis, and MP2 in a quadruple-zeta one, in the DFT code (1 atoms): 4 s on 4 vCPUs (AMD EPYC).", "PBE0-D3(BJ) single points of the two unrelaxed fragments, in the DFT code (16 atoms): 28 s on 8 vCPUs (AMD EPYC)."]}